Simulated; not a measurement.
{"property": "capture of carriers at a defect's level", "host": "crystalline InGaZnO₄, with Ga and Zn ordered in rows", "formula": "InGaZnO4", "space_group": "P2/m", "defect": "Al on a site of Ga next to a vacancy of In", "symbol": "Al_Ga–v_In", "level": "(-1/-2)", "lies_on": "site 2 of In's 2 kinds (6 O at a mean 2.19 Å in the crystal)", "series": ["Capture at the levels of Al_Ga–v_In in crystalline InGaZnO₄, with Ga and Zn ordered in rows", "Capture at the (-1/-2) level of Al_Ga in crystalline InGaZnO₄, with Ga and Zn ordered in rows, alone and with a neighbouring defect", "Capture at the (-1/-2) level of v_In in crystalline InGaZnO₄, with Ga and Zn ordered in rows, alone and with a neighbouring defect"], "method": "Every value is calculated by DFT, and not measured, in our plane-wave PAW DFT code. Each is under its method's name: the screened hybrid HSE06; DD-r²SCAN, which is r²SCAN with a share of 1/ε∞ = 0.247 of unscreened exact exchange; the middle-range hybrid HISS; or plain r²SCAN, whose gap is too narrow. The cell has 168 sites, on r²SCAN's lattice, with one mean-value k-point and smooth cutoffs centred on 510 eV (HSE06 and HISS) and 540 eV (DD-r²SCAN and r²SCAN). Each charge's start came from a search of many sites, shapes and spins in r²SCAN and HSE06, on an earlier build. HSE06 relaxed those starts. To find two states that a downhill path joins, one charge's structure is then given the other charge and relaxed. Each method relaxed both states at those spins, and followed each along the line through the minima, with closed shells kept unpolarised. Lower electronic states were searched for at both minima's structures, and not at the other points. The points take a looser SCF tolerance than the default, which moved a test's energy by under 0.2 meV. Where the carrier leaves its orbital on the defect, the difference of the two curves is extended as a straight line. Levels have Kumagai and Oba's correction (Phys. Rev. B 89, 195205), and count from that method's own band edges. The ions beyond the cell are added, as a second vibration that a point charge displaces, to the relaxation energies, Huang–Rhys factors, light, barriers and cross-sections. Cross-sections follow Alkauskas, Yan and Van de Walle (Phys. Rev. B 90, 075202), on each method's anharmonic curves. All take HSE06's electron–phonon coupling with the bands within 26 meV of the edge, uncorrected for the cell's charge, and a point charge's Sommerfeld factor at HSE06's harmonic mean mass. That analysis is by our own code. There is no spin–orbit coupling, dispersion term, vibrational entropy or narrowing of the gap by vibrations.", "lab_check": {"result": "This kind missed most of the marks that were set before it was compared with measurements. Only its levels passed. The figures are HSE06's, mostly for Si, Ge and GaN, and no gate oxide or silicon nitride was checked.", "levels": "Passed in HSE06 and DD-r²SCAN, and missed in the other two. 55 of 57 were found, and missed by 0.13 eV on average (10% of the gap), and by up to 0.67. DD-r²SCAN's missed by 0.13, HISS's by 0.18 and r²SCAN's by 0.28. Differences within a host missed by 0.14 eV, which is 90% of their mean size, though those over 0.2 eV had the right sign in 93% of pairs. The only three in oxides (Ga₂O₃ and ZnO) were all about 0.4 eV too shallow (34 to 71% of their depth). HSE06's gaps of GaN and AlN are 8% too narrow, and the other hybrids' 5 to 16% too wide. Oxides' gaps may be further off.", "relaxation_energies": "Missed. 20 were too large by 0.17 eV on average (53% of the measured mean), as an offset and not a factor, and the other hybrids' were larger still. In GaN about 0.07 eV of that comes from how the measured ones are defined. Changes within a host were good to 28%, and those over 0.1 eV had the right sign in 96% of pairs. Ten phonon energies were 37% too low, largely as they leave out the ions beyond the cell.", "light": "Missed. All 16 energies were too low, by 0.45 eV on average (17%; DD-r²SCAN's missed by 12% and HISS's by 11%) and by up to 1.3 in ZnO, though changes over 0.2 eV within a host all had the right sign. Ten widths in GaN were within 11% on average, but their order was unreliable.", "cross_sections": "Missed badly. 30 of 44 got a value. The 16 that release under three times their relaxation energy were off by a median factor of 10, and by up to 10⁵. The other 14 were off by a median factor of about 6,000, and by up to 10¹⁰ or more, nearly all too low, as were all 7 at attractive centres.", "barriers": "Missed. The cross-sections' own had a value for only 11, which missed by 0.02 eV on average, or as much as their size. Of the 16 classical barriers on the curves, 8 were under 0.1 eV, and the rest were 0.12 to 2.3 eV. So a high barrier or a small cross-section here doesn't show that the real capture is slow."}, "known_error": "A random sample, of 69 levels of 25 defects, was repeated in HSE06 in a cell about twice as large, at one k-point. In gaps over 2 eV the levels moved by 0.3% of the gap on average, the relaxation energies by 1.5% of their mean and the barriers by 5% of theirs. In narrower gaps those were 1.3%, 7% and 27%, the last mostly in a few cases. Cross-sections typically moved under twofold, but at worst by over 10⁵ (in Ge). By the later, fuller set of those repeats, about one in nine distances between the minima, and one in seven Huang–Rhys factors, moved by 10% or more. Searching 26 crossings in all coordinates changed their barriers by about 20% of their mean, and lowered 5 by over 0.1 eV. In a small cell, VASP's HSE06 repeated 172 sums of the two relaxation energies to 0.3% of their mean in the wider gaps, and to 0.5% in the narrower. In one more it ended in another electronic state, and was 55% higher. A barrier that rests on an extended curve is rough. Searching 61 defects again, with three times the random moves, found a lower state at 7 of their 183 stable charges (4%).", "definitions": "Q is the mass-weighted distance along the straight line from the higher charge's minimum (x = 0) to the lower's (x = 1). A charge's relaxation energy is its energy at the other's structure above its own minimum. Its phonon energy is from the cell's curvature along Q about that minimum, and its Huang–Rhys factor counts the phonons in its relaxation. A barrier on the curves is the least classical energy at which the two states meet, with the carrier at its band's edge. Tunnelling or a crossing off the line can make a real activation energy far lower, and a repulsive centre's field adds to it. Marcus's is (released − λ)²/4λ, for the mean relaxation energy λ, where the two are within twofold. A capture is inverted if it releases more than the final charge's relaxation energy. Light's energies are vertical ones, between the level and that band's edge. They're given where they lie in the gap and both charges keep the carrier on the defect, and don't show that it glows. A width is at half height, for a Gaussian. It takes one vibration along the line for all those in the cell, and so is narrower than they would give wherever soft and stiff ones both take part. A cross-section is for direct capture by many phonons alone, into one final structure, and is the coefficient over √(3kT/m), with the density-of-states mass. It leaves out capture through excited or hydrogen-like states, other vibrations, Auger capture and light, so a real one can be far larger. The carrier is taken to be in its band, though many oxides trap holes by themselves. A host's atom between the sites, with an empty site beside it, has sometimes just swung aside by about 1 Å, with its bonds whole. A small v is a vacancy.", "notes_with_values_in_HSE06_unless_they_name_another_method": ["Some of these results are doubtful; see the notes after them."], "band_gap_eV": {"HSE06": 3.02, "DD-r²SCAN": 4.08, "HISS": 4.04, "r²SCAN": 1.79}, "level_above_valence_band_eV": {"HSE06": 1.32, "DD-r²SCAN": 2.0, "HISS": 1.9, "r²SCAN": 0.42}, "distance_between_the_minima_u½Å": {"HSE06": 2.95, "DD-r²SCAN": 3.06, "HISS": 3.14, "r²SCAN": 1.27}, "longest_move_of_an_atom_Å": {"HSE06": 0.19, "DD-r²SCAN": 0.19, "HISS": 0.2, "r²SCAN": 0.06}, "part_of_each_relaxation_energy_from_ions_beyond_the_cell_eV": 0.26, "states": [{"charge": -1, "net_spin_μB": 2, "structure_in_HSE06": "One Al lies on a 5-fold site of Ga, with 5 O at 1.80 to 2.13 Å. A 6-fold site of In is empty, 3.63 Å from the Al.", "relaxation_is_a_rough_one_from_an_extended_curve_in": "r²SCAN", "relaxation_energy_eV": {"HSE06": 0.98, "DD-r²SCAN": 1.18, "HISS": 1.27, "r²SCAN": 0.33}, "phonon_energy_meV": {"HSE06": 27, "DD-r²SCAN": 28, "HISS": 28, "r²SCAN": 21}, "Huang_Rhys_factor": {"HSE06": 30.0, "DD-r²SCAN": 37.0, "HISS": 40.0, "r²SCAN": 7.1}}, {"charge": -2, "net_spin_μB": 1, "structure_in_HSE06": "One Al lies on a 5-fold site of Ga, with 5 O at 1.80 to 2.12 Å. A 6-fold site of In is empty, 3.63 Å from the Al.", "relaxation_energy_eV": {"HSE06": 1.18, "DD-r²SCAN": 1.3, "HISS": 1.38, "r²SCAN": 0.39}, "phonon_energy_meV": {"HSE06": 33, "DD-r²SCAN": 33, "HISS": 33, "r²SCAN": 25}, "Huang_Rhys_factor": {"HSE06": 32.0, "DD-r²SCAN": 35.0, "HISS": 38.0, "r²SCAN": 8.8}}], "electron_capture": {"reaction": "Al_Ga–v_In(-1) + e⁻ → Al_Ga–v_In(-2)", "centre": "repulsive", "energy_released_eV": {"HSE06": 1.7, "DD-r²SCAN": 2.08, "HISS": 2.14, "r²SCAN": 1.37}, "barrier_rests_on_an_extended_curve_in": "HSE06, DD-r²SCAN and r²SCAN", "barrier_on_the_curves_eV": {"HSE06": 0.04}, "Marcus's_barrier_eV": {"HSE06": 0.09, "DD-r²SCAN": 0.14, "HISS": 0.12, "r²SCAN": 0.7}, "emitted_light_eV": {"HSE06": 0.52, "DD-r²SCAN": 0.78, "HISS": 0.76, "r²SCAN": 0.98}, "its_width_at_0_K_eV": {"DD-r²SCAN": 0.52, "HISS": 0.53, "r²SCAN": 0.36}, "absorbed_light_that_frees_the_carrier_eV": {"HSE06": 2.68, "DD-r²SCAN": 3.26, "HISS": 3.41}, "doubts_on_the_cross_section": "The coupling was taken at a minimum beyond the stretch over which the curves follow one orbital, so it may be another orbital's.", "direct_multiphonon_cross_section_at_300_K_cm²": {"HSE06": 3.3e-18, "DD-r²SCAN": 5.3e-19, "HISS": 6.7e-19, "r²SCAN": 2.9e-22}, "its_range_among_the_hybrids_in_decades": 0.8, "in_HSE06": {"coupling_eV_per_u½Å": 0.0049, "coupling_taken_at": "Al_Ga–v_In(-2)", "Sommerfeld_factor_at_300_K": 0.041, "coefficient_at_300_K_cm³_per_s": 7.7e-11, "cross_section_cm²": {"150 K": 9e-19, "450 K": 5.9e-18}, "its_activation_energy_near_300_K_eV": 0.04}}, "hole_capture": {"reaction": "Al_Ga–v_In(-2) + h⁺ → Al_Ga–v_In(-1)", "centre": "attractive", "energy_released_eV": {"HSE06": 1.32, "DD-r²SCAN": 2.0, "HISS": 1.9, "r²SCAN": 0.42}, "barrier_rests_on_an_extended_curve_in": "HSE06, DD-r²SCAN, HISS and r²SCAN", "barrier_on_the_curves_eV": {"HSE06": 0.02, "HISS": 0.09, "r²SCAN": 0.01}, "Marcus's_barrier_eV": {"HSE06": 0.01, "DD-r²SCAN": 0.12, "HISS": 0.06, "r²SCAN": 0.0}, "emitted_light_eV": {"HSE06": 0.34, "DD-r²SCAN": 0.82, "HISS": 0.63}, "its_width_at_0_K_eV": {"DD-r²SCAN": 0.48}, "absorbed_light_that_frees_the_carrier_eV": {"HSE06": 2.5, "DD-r²SCAN": 3.31, "HISS": 3.28, "r²SCAN": 0.82}, "doubts_on_the_cross_section": "In HSE06 the curves cross close to the minimum at which the coupling was taken, where a coupling that is linear in the move vanishes, so the cross-section may be off tenfold or more, mostly by being too small. The coupling was taken at a minimum beyond the stretch over which the curves follow one orbital, so it may be another orbital's. A value over 2.1e-14 cm² passes what s-wave scattering allows at 300 K, so it only shows that the capture is very fast.", "direct_multiphonon_cross_section_at_300_K_cm²": {"HSE06": 7.7e-14, "DD-r²SCAN": 5.2e-15, "HISS": 2.8e-14}, "its_range_among_the_hybrids_in_decades": 1.2, "in_HSE06": {"coupling_eV_per_u½Å": 0.09, "coupling_taken_at": "Al_Ga–v_In(-2)", "Sommerfeld_factor_at_300_K": 35.0, "coefficient_at_300_K_cm³_per_s": 6.2e-07, "cross_section_cm²": {"150 K": 1.1e-13, "450 K": 6.2e-14}, "its_activation_energy_near_300_K_eV": -0.01}}, "agreement_between_methods": {"the_level_lies": {"in the gap's lower half": "HSE06, DD-r²SCAN, HISS and r²SCAN"}, "the_lower_barrier_on_the_curves_is": {"neither, within 0.05 eV or both too high": "HSE06 and HISS", "the electron's": "DD-r²SCAN", "the hole's": "r²SCAN"}, "the_electron's_capture_is": {"inverted": "HSE06, DD-r²SCAN, HISS and r²SCAN"}, "the_hole's_capture_is": {"inverted": "HSE06, DD-r²SCAN, HISS and r²SCAN"}, "range_of_λ_among_the_hybrids_as_percent_of_its_mean": 20}, "atoms_in_HSE06": {"orbital_that_takes_the_carrier": "By Löwdin's projections at x = 0.5 and one k-point, which can make like atoms differ, it has 80% on O7 (mostly p), and 2% on the half of the atoms that is furthest from the defect.", "bonds_and_near_distances_that_change_most_Å_from_-1_to_-2": ["Zn1–O12 2.207 → 2.401", "In1–O7 2.229 → 2.055", "In2–O7 2.226 → 2.052", "Zn1–O7 2.020 → 1.885", "O9–O8 3.611 → 3.706", "O10–O7 3.636 → 3.719", "O10–O8 4.817 → 4.896", "Ga1–O11 2.153 → 2.083", "O14–Zn2 2.345 → 2.415"], "shortest_distances_between_a_vacancy's_neighbours_Å": ["O–O 3.11 → 3.11 (2.86 in the perfect crystal)", "O–O 3.11 → 3.14 (2.86 in the perfect crystal)", "O–O 3.11 → 3.14 (2.86 in the perfect crystal)", "O–O 3.17 → 3.18 (2.86 in the perfect crystal)", "O–O 3.20 → 3.25 (2.95 in the perfect crystal)", "O–O 3.26 → 3.30 (2.95 in the perfect crystal)"], "columns": "atom | place at x = 0, in Å from the defect's middle | move to x = 1, in Å | moments at x = 0 and 1, in μB | Bader charges likewise", "nearest_atoms": ["Al1 | 0.01 0.97 -1.53 | 0.00 -0.01 0.00 | 0.00 0.00 | 2.57 2.57", "O1 | 0.02 1.16 0.26 | 0.01 0.01 0.00 | 0.01 0.01 | -1.45 -1.45", "O2 | 1.58 1.85 -1.86 | 0.00 -0.01 0.00 | 0.00 0.00 | -1.47 -1.48", "O3 | 0.07 -0.85 -1.72 | -0.01 -0.01 -0.02 | 0.00 0.00 | -1.46 -1.47", "O4 | -1.58 1.89 -1.77 | 0.00 0.00 0.00 | 0.00 0.00 | -1.47 -1.47", "O5 | 0.02 0.96 -3.66 | 0.00 0.00 0.00 | 0.00 0.00 | -1.40 -1.40", "O6 | 1.79 0.07 2.66 | 0.00 -0.01 0.00 | 0.88 0.88 | -0.73 -0.74", "O7 | -1.81 -2.02 0.39 | -0.06 -0.03 0.04 | 0.88 0.00 | -0.73 -1.29", "O8 | -1.84 0.06 2.71 | -0.04 0.03 0.03 | 0.01 0.00 | -1.31 -1.32", "O9 | -0.04 -3.07 2.71 | 0.01 -0.05 0.03 | 0.01 0.00 | -1.31 -1.32", "O10 | 1.82 -2.00 0.34 | 0.02 0.00 -0.01 | 0.01 0.01 | -1.31 -1.31", "Zn1 | -1.61 -1.89 -1.61 | -0.03 -0.02 0.18 | 0.02 0.00 | 1.36 1.35", "In1 | -3.33 -0.94 1.62 | 0.08 -0.05 -0.09 | 0.01 0.00 | 1.98 1.97", "In2 | -1.64 -3.86 1.62 | 0.00 0.09 -0.09 | 0.01 0.00 | 1.98 1.98", "O11 | -3.37 -1.02 -1.87 | -0.03 0.01 -0.04 | 0.01 0.00 | -1.33 -1.34", "O12 | -1.74 -1.97 -3.81 | -0.01 -0.01 -0.01 | 0.00 0.00 | -1.34 -1.35", "Ga1 | -3.37 -1.00 -4.03 | 0.00 -0.01 0.03 | 0.00 0.00 | 1.99 1.99", "O13 | -1.73 -3.85 -1.87 | 0.00 -0.03 -0.04 | 0.01 0.00 | -1.33 -1.34", "O14 | 5.03 1.92 -1.69 | 0.00 0.00 0.02 | 0.00 0.00 | -1.34 -1.35", "Zn2 | 4.95 1.88 -4.03 | 0.00 0.03 -0.05 | 0.00 0.00 | 1.35 1.35"]}, "curves_in_HSE06": {"columns": "x | Q in u½Å | the cell's energy in eV above its own minimum, of Al_Ga–v_In(-1) | of Al_Ga–v_In(-2). Brackets mark a point that the curve leaves out, as one charge's electrons are changing their state there or before it, and a dash one that wasn't obtained.", "points": ["-1.90 | -5.60 | 2.605 | –", "-1.38 | -4.08 | 1.396 | –", "-0.89 | -2.63 | 0.592 | –", "-0.42 | -1.25 | 0.136 | (1.099)", "0.00 | 0.00 | 0.000 | (0.920)", "0.25 | 0.74 | 0.049 | 0.559", "0.50 | 1.47 | 0.196 | 0.257", "0.75 | 2.21 | 0.435 | 0.067", "1.00 | 2.95 | (0.718) | 0.000", "1.37 | 4.03 | (1.049) | 0.156", "1.71 | 5.04 | – | 0.620", "2.05 | 6.03 | – | 1.422", "2.38 | 7.02 | – | 2.626"]}, "host_crystal": {"primitive_cell_Å": ["6.6346 0.0248 0.0275", "-1.6479 2.8543 0.0000", "1.6985 0.9806 8.6074"], "supercell_matrix": [[-2, -3, 1], [0, 3, -1], [-1, -3, -1]], "nearest_image_Å": 13.2, "means_over_directions_in_r²SCAN": {"optical_permittivity": 4.05, "static_permittivity": 11.9, "mean_longitudinal_optical_phonon_meV": 70}, "masses_of_one_band_and_valley_in_HSE06": {"electron": {"density_of_states": 0.25, "harmonic_mean": 0.25}, "hole": {"density_of_states": 2.1, "harmonic_mean": 1.7}}}, "notes_on_the_results": {"notes_with_values_in_HSE06_unless_they_name_another_method": ["Al_Ga–v_In(-1) is never the lowest charge (a negative U), by at least 0.13 eV: 0 and -2 are equal at 1.41 eV from the valence band's edge.", "This Al_Ga–v_In(-2) lies 0.03 eV above the lowest that was found at that charge. The level between the two charges' lowest states is at 1.29 eV from the valence band's edge.", "The search for starts, in HSE06 or r²SCAN, met a state a little under its own lowest Al_Ga–v_In(-2), at this charge or another, in which the host had rearranged further or another defect had formed. That state wasn't taken as a start.", "In HSE06 the carrier changes its orbital on the defect between the minima. The curves keep to one orbital, so barriers beyond that change are less sure."]}, "run_times": ["HSE06 relaxation and search for lower electronic states in our DFT code, 3 runs (167 atoms): 33 to 61 s each on one H100.", "HSE06 in our DFT code: both charges' relaxations, the points of both curves, and the searches for lower electronic states (167 atoms): 306 s on one H100.", "HSE06 relaxation of the perfect supercell, and band edges in the primitive cell, in our DFT code (168 atoms): 20 s on one H200.", "HSE06 electron–phonon couplings with the band edges in our DFT code (167 atoms): 239 s on one H100.", "DD-r²SCAN in our DFT code: both charges' relaxations, the points of both curves, and the searches for lower electronic states (167 atoms): 448 s on one H100.", "DD-r²SCAN relaxation of the perfect supercell, and band edges in the primitive cell, in our DFT code (168 atoms): 27 s on one H200.", "HISS in our DFT code: both charges' relaxations, the points of both curves, and the searches for lower electronic states (167 atoms): 355 s on one H100.", "HISS relaxation of the perfect supercell, and band edges in the primitive cell, in our DFT code (168 atoms): 41 s on one H200.", "r²SCAN in our DFT code: both charges' relaxations, the points of both curves, and the searches for lower electronic states (167 atoms): 1,990 s on 32 vCPUs (AMD EPYC 9755).", "r²SCAN relaxation of the perfect supercell, and band edges in the primitive cell, in our DFT code (168 atoms): 18 s on 32 vCPUs (AMD EPYC)."]}